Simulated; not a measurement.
{"formula": "Ti5CuIn4", "space_group": "P4/mmm", "property": "electric field gradients and quadrupole couplings", "method": {"name": "r²SCAN", "program": "dft", "known_error": "In our tests on 74 crystals, none a known magnet or with a U, 83 quadrupole couplings lay typically 10% from the measured ones, but small ones can be far off, and in four salts with nearly degenerate d orbitals Fe's Mössbauer splittings were mostly 1.6 to 3 times too large."}, "notes": ["The gradients are for atoms at rest. Vzz is the tensor's principal value of largest size. A coupling is the size of eQVzz/h, for the isotope's tabulated quadrupole moment Q (Stone, IAEA, INDC(NDS)-0833, 2021). A site's number counts its element's sites in the structure's order.", "Spin–orbit coupling is left out, which can move the gradients at and beside In. In our tests it moved some heavy elements' by next to nothing, and Bi's in Bi₂Se₃ by over half.", "The gradients are those of the magnetic state, whose order, uneven filling of the orbitals or slight distortion can give a site a gradient or an asymmetry that the structure's symmetry forbids. Where it makes a site's atoms differ, the largest is given. An NQR line leaves out the hyperfine field of that order, which would split it.", "The remaining notes are on the crystal's structure and ground state.", "r²SCAN can give a metal moments that are too large, or that the real one lacks, and can choose the wrong order."], "caution": "Some of these results are doubtful; see the notes after them.", "structure": {"cell": {"a": 2.958, "c": 20.709}, "sites": [["Ti", "1a", 0, 0, 0], ["Ti", "2g", 0, 0, 0.2079], ["Ti", "2g", 0, 0, 0.4192], ["Cu", "1d", 0.5, 0.5, 0.5], ["In", "2h", 0.5, 0.5, 0.1039], ["In", "2h", 0.5, 0.5, 0.3123]], "relaxed_in": "r²SCAN", "starting_structure": "a calculated one from the Alexandria database"}, "values": {"sites": {"Ti1": {"Vzz_1e21_V_per_m2": 3.39, "asymmetry": 0.0, "isotope": "49Ti", "quadrupole_coupling_size_MHz": 20.2, "highest_NQR_line_MHz": 4.33}, "Ti2": {"Vzz_1e21_V_per_m2": 2.97, "asymmetry": 0.0, "isotope": "49Ti", "quadrupole_coupling_size_MHz": 17.8, "highest_NQR_line_MHz": 3.81}, "Ti3": {"Vzz_1e21_V_per_m2": 1.17, "asymmetry": 0.0, "isotope": "49Ti", "quadrupole_coupling_size_MHz": 6.96, "highest_NQR_line_MHz": 1.49}, "Cu": {"Vzz_1e21_V_per_m2": -2.95, "asymmetry": 0.0, "Vzz_axis": "along c", "isotope": "63Cu", "quadrupole_coupling_size_MHz": 15.7, "highest_NQR_line_MHz": 7.84}, "In1": {"Vzz_1e21_V_per_m2": -12.9, "asymmetry": 0.0, "isotope": "115In", "quadrupole_coupling_size_MHz": 241, "highest_NQR_line_MHz": 40.1}, "In2": {"Vzz_1e21_V_per_m2": -12.6, "asymmetry": 0.0, "isotope": "115In", "quadrupole_coupling_size_MHz": 235, "highest_NQR_line_MHz": 39.2}}}, "ground_state": {"method": "r²SCAN", "program": "dft", "energy_above_hull_meV_per_atom": 27, "magnetic_order": "ferrimagnetic"}, "notes_on_the_results": {"notes": ["At Cu, a coarser mesh of k-points changes the gradient by 5%.", "By Löwdin's projections, Cu's d orbitals hold 9.64 electrons, and dxy + dx²−y² − (dxz + dyz)/2 − dz² is 0.00, with z along the axis of Vzz. These counts move charge from anions to cations, so they compare only between sites with like neighbours, and to about 0.03 electron. A positive imbalance makes Vzz more positive, but uneven p orbitals, which aren't counted, often outweigh it.", "At Ti1, Ti2, Ti3, In1 and In2, a coarser mesh of k-points may change the gradient by up to a quarter, or by 0.04 × 10²¹ V/m² where it is small."]}, "run_times": {"this_property": ["r²SCAN single point with electric field gradients, 2 runs (10 atoms, spin-polarised): 63 s (1,024 k-points) and 96 s (2,352 k-points) on 16 vCPUs (AMD EPYC).", "r²SCAN single point (10 atoms, 576 k-points, spin-polarised): 60 s on 16 vCPUs (AMD EPYC).", "Together these used 58 vCPU-minutes."]}}